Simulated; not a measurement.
{"formula": "K2CaThF8", "space_group": "I-4m2", "property": "orbital make-up of the electronic states", "method": {"name": "r²SCAN, with Löwdin's projections of the states", "program": "our DFT code", "known_error": "In our tests on 61 crystals, our DFT code and VASP agreed within 0.05 eV on a centre and 1 point on a share nine times in ten, but another choice of orbitals often changes a share by 10 to 60% of itself, and typically moves a centre by 0.1 eV, or by 0.3 for an early metal's d and 0.7 for a metal's p."}, "notes": ["Our DFT code projects the states on free atoms' orbitals, made orthogonal by Löwdin's method, and our own script averages over energy, so counts and shares are approximate.", "A shell's centre is the mean energy of the middle 80% of its filled states, over all its element's atoms, and its marks are the means around their 10% and 90% points. Its count includes its share of the bonds, so a formally empty shell has one too.", "What a shell has below the lowest energy that is counted, as in the 2s bands of N, O and F, is left out, so its count can be short.", "Energies are from the valence-band top, and states are counted down to −12 eV, or −17 for K 3p. A shell may have gaps between its marks, so its centre is a mean and needn't be a level. Weight in a distant band can pull a mark far out, and the centre too.", "The shares of the highest filled and the lowest empty state are means over any states that are degenerate with them. Those within 0.3 eV can differ, since a flatter band nearby can outweigh that state.", "In reality the 5f states of Th are much changed by spin–orbit coupling and by correlation, which are left out, so their figures are only a rough guide.", "The rest of the states lies in shells that aren't named, such as most elements' outer s, or in no orbital, as between the atoms. At the lowest empty state it is so large that the named shells are a poor description. Most metals' empty p shells aren't projected on, so their neighbours' counts and shares take in part of that weight.", "The empty d shell of Ca is projected on for the shares, and not for the counts.", "The d shells of Ca and Th are wide enough to take in part of the neighbours' states, so their weight in the filled states can be too high.", "The f shell of Th is empty in the free atom, so its count is mixed in from other states, and its weight in the filled states depends much on the projection.", "r²SCAN puts the empty f levels of Th too low, so their share of the lowest empty states can be too high.", "These states are calculated without spin–orbit coupling, which would split Th 5f and Th 6d.", "The remaining notes are on the crystal's structure and ground state.", "The gap of a halide in r²SCAN is typically 25 to 35% too narrow, by our tests."], "structure": {"cell": {"a": 5.875, "c": 11.13}, "sites": [["K", "2a", 0, 0, 0], ["K", "2c", 0, 0.5, 0.25], ["Ca", "2b", 0, 0, 0.5], ["Th", "2d", 0, 0.5, 0.75], ["F", "16j", 0.214, 0.2562, 0.6272]], "relaxed_in": "r²SCAN", "starting_structure": "a calculated one from the Alexandria database"}, "values": {"filled_shells": {"K 3p": {"electrons_per_atom": 6.0, "centre_eV": -8.71, "lower_mark_eV": -8.8, "upper_mark_eV": -8.6}, "Th 6d": {"electrons_per_atom": 1.1, "centre_eV": -2.09, "lower_mark_eV": -2.3, "upper_mark_eV": -1.6}, "Th 5f": {"electrons_per_atom": 0.6, "centre_eV": -1.14, "lower_mark_eV": -1.8, "upper_mark_eV": -0.4}, "F 2p": {"electrons_per_atom": 5.6, "centre_eV": -1.07, "lower_mark_eV": -2.1, "upper_mark_eV": -0.2}}, "shares_within_0.3_eV_of_the_valence_band_top_percent": {"F 2p": 98, "Th 5f": 1, "the rest": 2}, "shares_within_0.3_eV_of_the_conduction_band_bottom_percent": {"Th 5f": 93, "F 2p": 3, "Th 6d": 1, "Ca 3d": 1, "the rest": 2}, "shares_of_the_highest_filled_state_percent": {"F 2p": 100}, "shares_of_the_lowest_empty_state_percent": {"Th 5f": 48, "F 2p": 1, "Th 6d": 1, "Ca 3d": 1, "the rest": 49}}, "ground_state": {"method": "r²SCAN", "program": "our DFT code", "energy_above_hull_meV_per_atom": 35, "magnetic_order": "none"}, "notes_on_the_results": {"notes": ["The highest energy at which K 3p holds most of the states is −8.60 eV, and the next band begins 6.10 eV above that."]}, "run_times": {"this_property": ["Our DFT code, r²SCAN single point with density of states, 2 runs (12 atoms, 5×5×5 k-mesh, 11×11×11 k-mesh for the density of states): 18 to 28 s each on 16 vCPUs (Intel Xeon).", "Of these, the runs added for the analysis of the shells (methods run: r²SCAN) used 4.8 vCPU-minutes.", "Of these, the runs added for the analysis of the band edges (methods run: r²SCAN) used 7.5 vCPU-minutes.", "A calculation may also rest on runs that weren't added for it."]}}